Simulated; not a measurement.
{"what": "The passage of one Ir atom through monolayer 1H-MoS₂ with two S vacancies, one in each face and as close as they can be.", "series": ["Metals through monolayer 1H-MoS₂ with two S vacancies, one in each face and as close as they can be (the metal changes)", "Ir through monolayer 1H-MoS₂ with two S vacancies, one in each face and as close as they can be, under biaxial tension (the strain changes)", "Ir through openings in monolayer 1H-MoS₂ (the opening changes)", "Ir through sheets with two chalcogen vacancies, one in each face and as close as they can be (the sheet changes)"], "method": "Plane-wave PAW DFT in our DFT code, with a smooth cutoff about 570 eV, Gaussian smearing of 0.01 eV, a dipole correction and a search for lower electronic states at each minimum and top. Structures, and every value that names no other method, are from r²SCAN+rVV10 on Γ alone, at its own lattice constant. The values of HSE06+rVV10, rev-vdW-DF2, RPBE are single points at those structures, and not their own minima or saddles. HSE06's rVV10 has our DFT code's own fitted damping. RPBE has no dispersion. Each value under energies includes the change that r²SCAN+rVV10 gave on a Γ-centred 3×3 k-mesh. The periodic cell is neutral, with one guest, and the sheet free-standing, with no substrate, metal film or field. Energies are static, with no zero-point or thermal terms, and with collinear spin and no spin–orbit coupling.", "search": "The learned potential PET-MAD-S 1.6 proposed the structures: it dropped the atom on up to ten spots of each face (or of one, where they're alike) and put it at 16 random places in the sheet, all within 2.4 Å of the defect's middle, and relaxed 7 ways through, of which 1 had its minima relaxed in DFT. The minima and tops given here were then relaxed in r²SCAN+rVV10, with every atom free and the cell fixed, the tops by a climbing elastic band. The atom was also dropped into the widest channel in r²SCAN+rVV10 itself. The path is the lowest over all those hops, which may be joined through copies by symmetry. Hops that looked far lower than the highest weren't climbed. No path was tried on which the atom stays behind in place of one of the sheet's, so a lower route may exist.", "lab_check": "The barriers are unchecked, as we found no measured one for a metal's passage through a known opening. Against related measurements, mostly on supported sheets or bulk crystals, r²SCAN+rVV10 missed two of our marks. Taking a top under the free atom's energy plus 0.3 eV as passable, it gave 4 of 5 reported outcomes (3 of them inferred with DFT's help), but not the only one that was blocked, Au at bilayer silica. For K on graphene it gave a binding 46% (0.46 eV) stronger, and a height just over 7% lower, than those on graphite, against marks of 25% and 7%. It met our marks on 6 bond lengths in graphene's holes (1.2% off on average; 4 are EXAFS fits of N-doped carbon powders) and on adatoms' sites and magnetism (5 of 6 right, but not Co's site).", "known_errors": "The search can miss a lower path or minimum. A second one, with other random starts and twice the effort, moved 5 of 58 random cases' barriers by over 0.1 eV: one down by 0.4 eV (53%), and four up by 8 to 14%. Another learned potential led DFT to a barrier over 0.1 eV lower in 2 of 27 (by 4 to 5%), and to such a deeper minimum in 1 of 28 (by 7% of its binding). Cells about twice as large moved 10 barriers by 0.05 eV on average (1.5% of their mean, but 45% of the smallest), and their binding energies by up to 7%, though the cases that depend most on the k-mesh weren't among them. In 4 cases VASP, on the same structures, differed by up to 0.02 eV in the barrier (at most 8%) and up to 0.13 eV in the binding energy (29% of that one).", "definitions": "A minimum counts if the guest has pulled none of the sheet's atoms from its place and lies within 3.2 Å of the defect's axis, or else only where no other was found. A landing is the lowest such one that an atom dropped from that side relaxed into, which can lie within the sheet, or at which the proposed paths stopped at over 2.1 Å from the middle on that side, if the way from there has the same top. A barrier is the path's top over that landing, so it leaves out the energy to get away again afterwards. The binding energy is the free atom's and the empty sheet's, less that of the deepest minimum that counts, which needn't lie on the path. A height is over the sheet's middle plane, as that lies about the atom. The solid metal is fcc Ir.", "empty_sheet": {"cell": "Mo27S52", "unstrained_lattice_constant_A": 3.172, "faces_are_alike": true, "widest_straight_channel_radius_to_the_nuclei_A": 1.73, "cell_moment_muB": {"r²SCAN+rVV10": 0.0, "HSE06+rVV10": 0.0, "rev-vdW-DF2": 0.0, "RPBE": 0.0}, "highest_filled_and_lowest_empty_level_from_the_upper_vacuum_eV": {"r²SCAN+rVV10": [-6.07, -4.88], "HSE06+rVV10": [-6.38, -4.7]}, "about": "This is the lowest form that was found from starts near the plain cut. One whose atoms have hopped to other sites could be lower.", "largest_move_as_the_opening_relaxed_A": 0.18}, "free_atom_moment_muB": {"r²SCAN+rVV10": 3.0, "HSE06+rVV10": 3.0, "rev-vdW-DF2": 3.0, "RPBE": 3.0}, "outcome": "In r²SCAN+rVV10 the opening holds the atom 2.1 eV more tightly than the perfect sheet does, so getting away costs more than passing.", "energies": {"barrier_from_above_eV": {"r²SCAN+rVV10": 1.8, "HSE06+rVV10": 1.75, "rev-vdW-DF2": 1.83, "RPBE": 2.16}, "binding_energy_eV": {"r²SCAN+rVV10": 5.33, "HSE06+rVV10": 5.32, "rev-vdW-DF2": 5.59, "RPBE": 4.38}, "top_over_the_free_atom_eV": {"r²SCAN+rVV10": -3.53, "HSE06+rVV10": -3.57, "rev-vdW-DF2": -3.76, "RPBE": -2.22}, "deepest_minimum_over_the_solid_metal_eV": {"r²SCAN+rVV10": 2.25}, "top_over_the_solid_metal_eV": {"r²SCAN+rVV10": 4.05}, "deepest_minimum_over_an_adatom_on_the_perfect_sheet_eV": {"r²SCAN+rVV10": -2.13, "HSE06+rVV10": -2.29, "rev-vdW-DF2": -2.13, "RPBE": -1.93}, "top_over_an_adatom_on_the_perfect_sheet_eV": {"r²SCAN+rVV10": -0.33, "HSE06+rVV10": -0.55, "rev-vdW-DF2": -0.3, "RPBE": 0.22}}, "agreement": {"barrier_from_above": "The 4 functionals span 0.41 eV (23% of r²SCAN+rVV10's value), and agree on the sign.", "binding_energy": "The 4 functionals span 1.21 eV (23% of r²SCAN+rVV10's value), and agree on the sign.", "top_over_the_free_atom": "The 4 functionals span 1.54 eV (44% of r²SCAN+rVV10's value), and agree on the sign."}, "rates": {"about": "log₁₀ of the passages a second of an atom at the upper landing, by Arrhenius's law with an assumed, and not calculated, attempt frequency of 10¹³ per second. It leaves out getting away on the far side, and the atom's leaving by easier ways.", "at_100_C": {"r²SCAN+rVV10": -11.3, "HSE06+rVV10": -10.6, "rev-vdW-DF2": -11.7, "RPBE": -16.2, "spread_in_decades": 5.5}, "at_400_C": {"r²SCAN+rVV10": -0.5, "HSE06+rVV10": -0.1, "rev-vdW-DF2": -0.7, "RPBE": -3.2, "spread_in_decades": 3.1}}, "landing_from_above": {"height_A": 1.79, "nearest_neighbours_A": {"Mo": [2.52, 2.52, 2.52]}, "guest_hirshfeld_moment_muB": 0.77, "guest_bader_charge_e": -0.38, "largest_move_of_a_sheet_atom_A": 0.15, "cell_moment_muB": {"r²SCAN+rVV10": 1.0, "HSE06+rVV10": 1.0, "rev-vdW-DF2": 1.0, "RPBE": 1.0}, "highest_filled_and_lowest_empty_level_from_the_upper_vacuum_eV": {"r²SCAN+rVV10": [-5.57, -4.84], "HSE06+rVV10": [-5.98, -4.52]}}, "top_of_the_path": {"height_A": 0.07, "nearest_neighbours_A": {"Mo": [2.25, 2.27, 2.27]}, "guest_hirshfeld_moment_muB": 0.11, "guest_bader_charge_e": -0.71, "largest_move_of_a_sheet_atom_A": 0.7, "cell_moment_muB": {"r²SCAN+rVV10": 1.0, "HSE06+rVV10": 1.0, "rev-vdW-DF2": 1.0, "RPBE": 1.0}, "highest_filled_and_lowest_empty_level_from_the_upper_vacuum_eV": {"r²SCAN+rVV10": [-5.7, -5.5], "HSE06+rVV10": [-5.99, -5.52]}, "energy_of_bending_the_sheet_alone_eV": 4.01}, "path": {"about": "From above to below, in r²SCAN+rVV10, without the finer mesh. Energies count from the landing from above, and the images' include the smearing's entropy.", "steps": [{"minimum_eV": 0.0, "height_A": 1.79, "nearest_neighbours_A": {"Mo": [2.52, 2.52, 2.52]}}, {"hop": "climbed", "top_eV": 1.77, "images_height_A": [1.79, 1.37, 0.75, 0.07, -0.76, -1.27, -1.79], "images_eV": [0.0, 0.52, 0.97, 1.77, 0.95, 0.71, 0.0], "images_cell_moment_muB": [1.0, 1.0, 1.0, 1.0, 1.0, 1.0, 1.0]}, {"minimum_eV": 0.0, "height_A": -1.79, "nearest_neighbours_A": {"Mo": [2.52, 2.52, 2.52]}}], "crosses_this_far_from_the_axis_A": 0.1}, "structures": {"about": "Cartesian positions in Å, from r²SCAN+rVV10, of the guest and of 24 of the sheet's atoms about its way.", "cell": [[14.276, 8.242, 0.0], [-14.276, 8.242, 0.0], [0.0, 0.0, 17.0]], "empty": ["Mo 3.12 -1.80 0.00", "Mo 1.43 0.82 0.00", "S 3.05 0.02 1.55", "S 3.05 0.02 -1.55", "Mo 4.71 0.92 0.00", "Mo -1.43 0.82 0.00", "Mo -3.15 3.62 0.00", "S -1.54 2.63 1.55", "S -1.54 2.63 -1.55", "Mo 0.00 3.60 0.00", "S 1.54 2.63 1.55", "S 1.54 2.63 -1.55", "Mo 3.15 3.62 0.00", "Mo -1.56 -4.54 0.00", "Mo -3.12 -1.80 0.00", "S -1.51 -2.65 1.55", "S -1.51 -2.65 -1.55", "Mo 1.56 -4.54 0.00", "Mo 0.00 -1.65 0.00", "S 1.51 -2.65 1.55", "S 1.51 -2.65 -1.55", "Mo -4.71 0.92 0.00", "S -3.05 0.02 1.55", "S -3.05 0.02 -1.55"], "landing_from_above": ["Ir 0.00 0.00 1.81", "Mo 3.14 -1.82 0.02", "Mo 1.55 0.90 0.05", "S 3.13 0.02 1.58", "S 3.09 0.00 -1.54", "Mo 4.74 0.91 0.00", "Mo -1.55 0.90 0.05", "Mo -3.16 3.65 0.00", "S -1.58 2.70 1.58", "S -1.55 2.68 -1.54", "Mo 0.00 3.63 0.02", "S 1.58 2.70 1.58", "S 1.55 2.68 -1.54", "Mo 3.16 3.65 0.00", "Mo -1.58 -4.56 0.00", "Mo -3.14 -1.82 0.03", "S -1.55 -2.72 1.58", "S -1.54 -2.68 -1.54", "Mo 1.58 -4.56 0.00", "Mo 0.00 -1.79 0.05", "S 1.55 -2.72 1.58", "S 1.54 -2.68 -1.54", "Mo -4.74 0.91 0.00", "S -3.13 0.02 1.58", "S -3.09 0.00 -1.54"], "top_of_the_path": ["Ir 0.00 -0.09 0.08", "Mo 3.13 -1.81 0.01", "Mo 1.91 1.15 -0.03", "S 3.22 0.02 1.59", "S 3.23 0.00 -1.60", "Mo 4.82 0.91 -0.01", "Mo -1.91 1.15 -0.03", "Mo -3.22 3.76 -0.01", "S -1.63 2.83 1.58", "S -1.63 2.84 -1.62", "Mo 0.00 3.66 -0.01", "S 1.63 2.83 1.58", "S 1.62 2.84 -1.62", "Mo 3.22 3.76 -0.01", "Mo -1.67 -4.68 0.02", "Mo -3.13 -1.81 0.01", "S -1.67 -2.87 1.66", "S -1.61 -2.84 -1.56", "Mo 1.67 -4.68 0.02", "Mo 0.00 -2.34 0.10", "S 1.67 -2.87 1.66", "S 1.61 -2.85 -1.56", "Mo -4.82 0.91 -0.01", "S -3.22 0.02 1.59", "S -3.23 0.00 -1.60"]}, "run_times": ["relaxation with r²SCAN+rVV10 in our DFT code (3 atoms): 6 s on 8 vCPUs (AMD EPYC).", "starting structures, relaxed by the learned potential PET-MAD-S 1.6 (79 atoms): 47 s on 4 vCPUs (AMD EPYC).", "r²SCAN+rVV10 relaxations in our DFT code, with searches for lower electronic states, 18 runs (79 to 80 atoms): 88 to 546 s each on 16 vCPUs (AMD EPYC).", "a search for resting places and paths, by the learned potential PET-MAD-S 1.6 (80 atoms): 805 s on 8 vCPUs (AMD EPYC).", "r²SCAN+rVV10 climbing elastic band in our DFT code, with a search for lower electronic states at its top (80 atoms): 4,037 s on 16 vCPUs (Intel Xeon).", "single points in our DFT code, with searches for lower electronic states, by r²SCAN+rVV10, rev-vdW-DF2, RPBE, 4 runs (1 to 80 atoms): 139 to 1,539 s each on 16 vCPUs (AMD EPYC).", "HSE06+rVV10 single point in our DFT code, started from r²SCAN+rVV10's, with searches for lower electronic states, 4 runs (1 to 80 atoms): 32 to 128 s each on one H200.", "single points in our DFT code, with searches for lower electronic states, by r²SCAN+rVV10 (79 atoms): 1,101 s on 16 vCPUs (AMD EPYC).", "r²SCAN+rVV10 relaxation of the solid metal in our DFT code (1 atoms): 9 s on 8 vCPUs (AMD EPYC)."]}